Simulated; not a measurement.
{"formula": "ZrCo2Ga3", "space_group": "Cmcm", "property": "Bader charges", "method": {"name": "r²SCAN, with Bader's analysis of the density", "program": "our DFT code", "known_error": "In our tests on over 100 crystals, our DFT code's and VASP's mean charges of an element differed by 0.01 e in the median, and by about 0.3 e at most, in perchlorates, where our DFT code's match a calculation with all the electrons."}, "notes": ["Sites are numbered by element in the order of the structure's list, and are given only where an element's atoms differ by 0.05 e or more.", "A Bader charge is not an oxidation state: in a salt it's usually smaller, and in an alloy it also counts how the atoms share the space.", "Our own script averages the atoms' charges, and gives any maximum of the density on a bond between two like atoms of a non-metal or metalloid to those atoms.", "Electrons between the atoms, as in an electride, count as an atom's unless the density has a maximum there.", "The remaining notes are on the crystal's structure and ground state.", "r²SCAN puts the magnetic metals Cr, Fe and Co too low in energy beside many of their compounds, so one that has been made can seem unstable, most of all where that element is among its competing phases."], "caution": "The crystal's structure or ground state is in some doubt; see the notes after the results.", "values": {"mean_charges_e": {"Zr": 1.47, "Co": -0.61, "Ga": -0.09}, "charges_of_unlike_sites_e": {"Ga1": -0.05, "Ga2": -0.11}, "mean_basin_volumes_Å3": {"Zr": 15.2, "Co": 13.6, "Ga": 15.1}}, "structure": {"cell": {"a": 8.691, "b": 7.681, "c": 5.24}, "sites": [["Zr", "4c", 0, 0.1212, 0.25], ["Co", "8e", 0.2682, 0, 0], ["Ga", "4c", 0, 0.4932, 0.25], ["Ga", "8g", 0.1682, 0.7721, 0.25]], "relaxed_in": "r²SCAN", "starting_structure": "a calculated one from the Alexandria database"}, "ground_state": {"method": "r²SCAN", "program": "our DFT code", "energy_above_hull_meV_per_atom": 91, "magnetic_order": "antiferromagnetic"}, "notes_on_the_results": {"notes": ["The remaining notes are on the crystal's structure and ground state.", "DFT often gives a metal weak moments that the real one lacks, so this one's may not be real."]}, "run_times": {"this_property": ["Our DFT code, r²SCAN single point with Bader charges (24 atoms, 288 k-points, spin-polarised): 2.5 min on 16 vCPUs (Intel Xeon)."]}}